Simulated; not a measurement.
{"formula": "MnRh3Al4", "space_group": "Pmmm", "property": "orbital make-up of the electronic states", "method": {"name": "r²SCAN, with Löwdin's projections of the states", "program": "our DFT code", "known_error": "In our tests on 61 crystals, our DFT code and VASP agreed within 0.05 eV on a centre and 1 point on a share nine times in ten, but another choice of orbitals often changes a share by 10 to 60% of itself, and typically moves a centre by 0.1 eV, or by 0.3 for an early metal's d and 0.7 for a metal's p."}, "notes": ["Our DFT code projects the states on free atoms' orbitals, made orthogonal by Löwdin's method, and our own script averages over energy, so counts and shares are approximate.", "A shell's centre is the mean energy of the middle 80% of its filled states, over all its element's atoms, and its marks are the means around their 10% and 90% points. Its count includes its share of the bonds, so a formally empty shell has one too.", "Energies are from the Fermi level, and states are counted down to −12 eV, or −17 for Al 3p. A shell may have gaps between its marks, so its centre is a mean and needn't be a level. Weight in a distant band can pull a mark far out, and the centre too.", "Densities of states are of both spins, and are converged to about 5%, except beside narrow peaks and in dips. Those at the Fermi level are averaged over about 0.1 eV, so beside a steep edge they take in its tail.", "The rest of the states lies in shells that aren't named, such as most elements' outer s, or in no orbital, as between the atoms. Most metals' empty p shells aren't projected on, so their neighbours' counts and shares take in part of that weight.", "The remaining notes are on the crystal's structure and ground state.", "r²SCAN can give a metal moments that are too large, or that the real one lacks, and can choose the wrong order."], "structure": {"cell": {"a": 2.992, "b": 4.22, "c": 8.463}, "sites": [["Mn", "1a", 0, 0, 0], ["Rh", "1c", 0, 0, 0.5], ["Rh", "2r", 0, 0.5, 0.2478], ["Al", "1f", 0.5, 0.5, 0], ["Al", "1h", 0.5, 0.5, 0.5], ["Al", "2s", 0.5, 0, 0.254]], "relaxed_in": "r²SCAN", "starting_structure": "a calculated one from the Alexandria database"}, "values": {"filled_shells": {"Mn 3d": {"electrons_per_atom": 5.8, "centre_eV": -2.75, "lower_mark_eV": -4.8, "upper_mark_eV": -0.8}, "Rh 4d": {"electrons_per_atom": 8.5, "centre_eV": -3.43, "lower_mark_eV": -5.8, "upper_mark_eV": -1.7}, "Al 3p": {"electrons_per_atom": 2.1, "centre_eV": -4.52, "lower_mark_eV": -8.0, "upper_mark_eV": -1.4}}, "states_at_the_fermi_level_per_eV_per_atom": 0.35, "mean_states_per_eV_per_atom_in_ranges_from_the_fermi_level": {"−1.5 to 0 eV": 0.34, "−0.3 to 0 eV": 0.32, "0 to 0.3 eV": 0.43, "0 to 1.5 eV": 0.5}, "shares_at_the_fermi_level_percent": {"Rh 4d": 40, "Mn 3d": 27, "Al 3p": 24, "the rest": 9}, "states_at_the_fermi_level_per_eV_per_atom_of_its_element": {"Mn 3d": 0.75, "Rh 4d": 0.38, "Al 3p": 0.17}}, "ground_state": {"method": "r²SCAN", "program": "our DFT code", "energy_above_hull_meV_per_atom": 39, "magnetic_order": "antiferromagnetic"}, "notes_on_the_results": {"notes": ["Within 1.5 eV of the Fermi level the density of states, per eV and atom and averaged over about 0.1 eV, is highest (0.60) at +0.70 eV. Within 1.5 eV of the Fermi level it is lowest (0.27) at −0.75 eV."]}, "run_times": {"this_property": ["Our DFT code, r²SCAN single point with density of states (16 atoms, 300 k-points, 1,408-point k-mesh for the density of states, spin-polarised): 2.2 min on 16 vCPUs (AMD EPYC)."]}}